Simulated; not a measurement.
{"formula": "AgCr2S4", "space_group": "Fd-3m", "property": "surface energy and work function", "of": {"face": "(1 1 1)", "terminations": ["half a plane of S, with Ag at 0.82 Å beneath it as cut", "half a plane of S, with S at 0.17 Å beneath it as cut"]}, "method": {"name": "r²SCAN on a slab", "program": "dft", "known_error": "In our r²SCAN tests on four faces of Fe and Ni, work functions were 0.25 to 1.0 eV too low, and Fe's mean surface energy matched measurement; other magnets' are untested."}, "notes": ["The slab was started in the crystal's magnetic order, and no other was tried at the face.", "The surface stress is rough: in our test on one face of a metal, it went from 0.8 to 1.9 N/m with the mesh and the thickness.", "The moments are sizes, for each element's outermost atoms, however deep those lie. Each is within a sphere whose radius is about 0.4 of its atom's shortest bond, so a change in that bond at the face changes the value by that alone.", "The cut leaves half of one plane on each side, and a face that ends in a whole plane can have very different values.", "The cut breaks 10.1 Cr–S (2.40 Å) and 5.6 Ag–S (2.44 Å) bonds per nm², for the two new faces together.", "The slab's two sides differ, so its energy and stress are their means, and any pair of numbers is in the order of the terminations.", "The slab is bare and stoichiometric. A learned potential (PET-OMat) chose its cut and starting positions, from which r²SCAN relaxed it, with its middle held. A reconstruction may have been missed, and no other thickness was tried.", "The remaining notes are on the crystal's structure and ground state.", "Without a U, r²SCAN can turn an insulating sulfide or selenide with moments into a metal, as r²SCAN did GaV₄S₈ in our tests, though most such metals had no gap in HSE06 either.", "r²SCAN can give a metal moments that are too large, or that the real one lacks, and can choose the wrong order."], "caution": "Some of these results are doubtful; see the notes after them.", "structure": {"origin_choice": 2, "cell": {"a": 10.142}, "sites": [["Ag", "8a", 0.125, 0.125, 0.125], ["Cr", "16d", 0.5, 0.5, 0.5], ["S", "32e", 0.2641, 0.2641, 0.2641]], "relaxed_in": "r²SCAN", "starting_structure": "a calculated one from the Materials Project", "slab": {"atoms": 56, "thickness_A": 11.7, "surface_cell": {"a": 7.17, "b": 12.42, "gamma": 90.0}}}, "values": {"mean_surface_energy_J_per_m2": 0.91, "work_function_eV": [5.73, 6.02], "mean_tensile_surface_stress_averaged_over_directions_N_per_m": 0.4, "outer_atoms_move_out_from_slab_middle_A": [{"S": {"least": -0.29, "greatest": 0.0}}, {"S": -0.09}], "moment_within_spheres_of_topmost_atoms_μB": [{"Cr": 2.06}, {"Cr": 2.57}], "their_moment_within_spheres_in_the_crystal_μB": [{"Cr": 2.72}, {"Cr": 2.72}]}, "ground_state": {"method": "r²SCAN", "program": "dft", "energy_above_hull_meV_per_atom": 5, "magnetic_order": "ferromagnetic"}, "notes_on_the_results": {"notes": ["Relaxing forms new Ag–S bonds of 2.66 Å in place of severed ones.", "It moves S atoms by up to 1.7 Å, so the values are of a face that has rearranged, and may no longer end as it was cut.", "Another cut of this face gives 0.87 J/m², as the mean of its two sides.", "Another cut of this face gives 0.86 J/m².", "The remaining notes are on the crystal's structure and ground state.", "Learned potentials relaxed some other structures of this formula and put them higher, and DFT didn't calculate them, so one may still be lower."]}, "run_times": {"this_property": ["The learned potential PET-OMat, first guess at the structure, which DFT may not use (14 atoms): 8 s on 4 vCPUs (AMD EPYC).", "The learned potential PET-OMat, screening and relaxations of candidate slabs, 3 runs (at most 96 atoms): from 93 s (1 face) to 7.0 min (7 faces) on 16 vCPUs (AMD EPYC), summing to 11 min.", "r²SCAN relaxation in a fixed cell, 6 runs (spin-polarised, cell with vacuum): from 46 s (28 atoms, 36 k-points, 5 steps) to 6.9 min (84 atoms, 18 k-points, 9 steps) on 16 vCPUs (AMD EPYC), summing to 20 min.", "r²SCAN single point, 11 runs (spin-polarised): from 34 s (28 atoms, 64 k-points, cell with vacuum) to 6.6 min (84 atoms, 32 k-points, cell with vacuum) on 16 vCPUs (AMD EPYC), summing to 26 min.", "Together these used 15 vCPU-hours.", "These runs were for 6 cuts of its faces together."]}}